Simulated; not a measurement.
{"formula": "ScCo2GeC", "space_group": "Cmcm", "property": "relaxed structure and formation energy", "method": {"name": "r²SCAN", "program": "dft", "known_error": "On alloys and other crystals with few anions or none in our tests, it missed measured formation enthalpies by 0.05 eV per atom and volumes by 1.5% on average. Its competing phases and elements may have used any of our builds. Put on one zero, their energies agreed within 0.13 meV per atom in nine of ten, but about one magnetic run in fifty ended in another state."}, "notes": ["A learned potential took the relaxation's first steps, and DFT finished it. No distortion of lower symmetry was looked for, except any that an order of spins or orbitals brings, so the crystal may be unstable against one.", "The hull is built from a list of measured and predicted phases of these elements, in the same method. Most of those were relaxed by a learned potential and then loosely by DFT, which in a few left the potential's cell as it was.", "In our tests the cohesive energies of 22 transition metals missed by 0.4 eV per atom on average, and a compound carries its elements' errors in proportion.", "The states at the Fermi level are averaged over about 0.1 eV.", "Our list of phases has no other structure of this formula, so none was compared.", "r²SCAN puts the magnetic metals Cr, Fe and Co too low in energy beside many of their compounds, so one that has been made can seem unstable, most of all where that element is among its competing phases. In our tests, the formation energies of CoSb, Co₂P, Zr₂Co, HfCo₂, FeGe, FeSi and Cr₃Si lay about 0.1 to 0.2 eV per atom above measured ones, but those of Pt's alloys with Cr or Fe (CrPt₃, FePt, FePt₃ and Fe₃Pt) lay about as far below."], "structure": {"cell": {"a": 3.566, "b": 10.477, "c": 6.678}, "sites": [["Sc", "4c", 0, 0.4582, 0.25], ["Co", "8f", 0, 0.1596, 0.0545], ["Ge", "4c", 0, 0.734, 0.25], ["C", "4a", 0, 0, 0]], "relaxed_in": "r²SCAN", "before_relaxation": {"source": "a calculated one, made by putting other elements into a structure from the Materials Project or the Crystallography Open Database and relaxing it with the learned potential PET-OMat", "space_group": "Cmcm", "cell": {"a": 3.586, "b": 10.594, "c": 6.727}, "sites": [["Sc", "4c", 0, 0.459, 0.25], ["Co", "8f", 0, 0.1597, 0.055], ["Ge", "4c", 0, 0.7345, 0.25], ["C", "4a", 0, 0, 0]]}}, "values": {"formation_energy_eV_per_atom": -0.391, "energy_above_hull_meV_per_atom": 20, "cohesive_energy_eV_per_atom": 5.39, "band_gap_eV": 0.0, "states_at_fermi_level_per_eV_per_atom": 0.32, "unenhanced_sommerfeld_coefficient_mJ_per_K2_per_mol_of_atoms": 0.76, "density_g_per_cm3": 6.59, "volume_Å3_per_atom": 12.48, "magnetic_order": "none", "dimensions_of_bonding": 3, "is_polar": false, "nearest_neighbours_Å": {"Co–C": 1.71, "Co–Ge": 2.32, "Sc–C": 2.48}, "neighbours": {"Sc": "4 C at 2.48 Å, 3 Ge (1 at 2.89 and 2 at 2.95 Å), 10 Co (4 at 2.97, 4 at 3.06 and 2 at 3.39 Å) and 4 Sc (2 at 3.45 and 2 at 3.57 Å)", "Co": "1 C at 1.71 Å, 3 Ge (1 at 2.32 and 2 at 2.34 Å), 3 Co (1 at 2.61 and 2 at 2.70 Å) and 4 Sc (2 at 2.97 and 2 at 3.06 Å)", "Ge": "6 Co (2 at 2.32 and 4 at 2.34 Å) and 3 Sc (1 at 2.89 and 2 at 2.95 Å)", "C": "2 Co at 1.71 Å (180° apart) and 4 Sc at 2.48 Å [CCo₂Sc₄ octahedron, uneven bonds]"}, "shortest_distances_of_other_pairs_Å": {"Ge–Ge": 3.57}, "lowest_mixture_of_other_formulas": [{"formula": "ScCoGe", "space_group": "Pnma", "share_of_atoms": 0.6, "formation_energy_eV_per_atom": -0.686, "structure_is_from": "the Materials Project"}, {"formula": "C", "share_of_atoms": 0.2}, {"formula": "Co", "share_of_atoms": 0.2}], "energy_above_that_mixture_meV_per_atom": 20}, "notes_on_the_results": {"notes": ["Through its 4 C, Sc shares edges with 4 Sc, and corners with 4 Sc (Sc–C–Sc 180°). That count leaves out Co and Ge.", "The formation energy is relative to hcp Sc (ferromagnetic in r²SCAN, unlike the real metal; the moments lower that metal by about 40 meV per Sc atom), ferromagnetic fcc Co (lower in r²SCAN than its usual form), diamond Ge and graphite.", "No lower state came from starting with parallel or opposed spins."]}, "run_times": {"relaxation_and_ground_state": ["The learned potential PET-OMat, first guess at the structure, which DFT may not use (10 atoms): 11 s on 4 vCPUs (AMD EPYC).", "r²SCAN single point, 7 runs (10 atoms): from 9 s (240 k-points, light settings) to 26 s (240 k-points, spin-polarised, light settings) on 4 vCPUs (AMD EPYC), summing to 2.4 min.", "r²SCAN single point, 3 runs (spin-polarised, light settings): from 10 s (10 atoms, 240 k-points) to 21 s (20 atoms, 120 k-points) on 16 vCPUs (AMD EPYC), summing to 43 s.", "r²SCAN relaxation (10 atoms, 288 k-points, 6 steps): 11 s on 16 vCPUs (AMD EPYC).", "r²SCAN single point with band energies (10 atoms, 400 k-points, bands at 301 k-points): 12 s on 16 vCPUs (AMD EPYC).", "Together these used 28 vCPU-minutes."]}}